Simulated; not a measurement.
{"formula": "NaLiO", "space_group": "P4/nmm", "property": "Bader charges", "method": {"name": "r²SCAN, with Bader's analysis of the density", "program": "our DFT code", "known_error": "In our tests on over 100 crystals, our DFT code's and VASP's mean charges of an element differed by 0.01 e in the median, and by about 0.3 e at most, in perchlorates, where our DFT code's match a calculation with all the electrons."}, "notes": ["A Bader charge is not an oxidation state: in a salt it's usually smaller, and in an alloy it also counts how the atoms share the space.", "Our own script averages the atoms' charges, and gives any maximum of the density on a bond between two like atoms of a non-metal or metalloid to those atoms.", "The remaining notes are on the crystal's structure and ground state.", "The gap in r²SCAN is typically 20 to 30% too narrow, by our tests."], "structure": {"origin_choice": 2, "cell": {"a": 3.347, "c": 5.306}, "sites": [["Na", "2c", 0.25, 0.25, 0.3562], ["Li", "2a", 0.75, 0.25, 0], ["O", "2c", 0.25, 0.25, 0.8001]], "relaxed_in": "r²SCAN", "starting_structure": "a calculated one from the Open Quantum Materials Database"}, "values": {"mean_charges_e": {"Na": 0.83, "Li": 0.86, "O": -1.69}, "mean_basin_volumes_Å3": {"Na": 8.4, "Li": 2.8, "O": 18.6}}, "ground_state": {"method": "r²SCAN", "program": "our DFT code", "energy_above_hull_meV_per_atom": 8, "magnetic_order": "none"}, "run_times": {"this_property": ["Our DFT code, r²SCAN single point with Bader charges (6 atoms, 640 k-points): 6 s on 4 vCPUs (Intel Xeon)."]}}